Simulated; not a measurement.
{"formula": "C18H17NO2S", "space_group": "P2_1", "property": "Bader charges", "method": {"name": "r²SCAN+rVV10, with Bader's analysis of the density", "program": "our DFT code", "known_error": "In our tests on over 100 crystals, our DFT code's and VASP's mean charges of an element differed by 0.01 e in the median, and by about 0.3 e at most, in perchlorates, where our DFT code's match a calculation with all the electrons."}, "notes": ["Sites are numbered by element in the order of the structure's list, and are given only where an element's atoms differ by 0.05 e or more.", "A Bader charge is not an oxidation state: in a salt it's usually smaller, and in an alloy it also counts how the atoms share the space.", "Our own script averages the atoms' charges, and gives any maximum of the density on a bond between two like atoms of a non-metal or metalloid to those atoms.", "The remaining notes are on the crystal's structure and ground state.", "In a crystal of molecules, the gap in r²SCAN+rVV10 was typically 35 to 45% narrower than by G₀W₀ in our tests."], "values": {"mean_charges_e": {"C": 0.12, "H": 0.08, "O": -1.19, "N": -1.3, "S": 0.07}, "charges_of_unlike_sites_e": {"C1": -0.04, "C2": -0.05, "C3": -0.05, "C4": -0.01, "C5": -0.03, "C6": -0.05, "C7": -0.04, "C8": 0.36, "C9": 0.45, "C10": -0.02, "C11": -0.05, "C12": -0.07, "C13": -0.12, "C14": 1.62, "C15": 0.02, "C16": -0.08, "C17": -0.04, "C18": 0.43, "H1": 0.08, "H2": 0.43, "H3": 0.06, "H4": 0.06, "H5": 0.01, "H6": 0.06, "H7": 0.06, "H8": 0.02, "H9": 0.08, "H10": 0.05, "H11": 0.07, "H12": 0.06, "H13": 0.09, "H14": 0.06, "H15": 0.06, "H16": 0.06, "H17": 0.06, "O1": -1.23, "O2": -1.15}, "mean_basin_volumes_Å3": {"C": 10.1, "H": 6.4, "O": 14.9, "N": 13.5, "S": 26.5}}, "structure": {"cell": {"a": 5.646, "b": 7.873, "c": 16.505, "beta": 96.91}, "sites": [["C", "2a", 0.0021, 0, 0.2997], ["C", "2a", 0.0384, 0.5912, 0.9938], ["C", "2a", 0.0849, 0.5425, 0.9166], ["C", "2a", 0.065, 0.7067, 0.2657], ["C", "2a", 0.1375, 0.1609, 0.6986], ["C", "2a", 0.1353, 0.8765, 0.2655], ["C", "2a", 0.2028, 0.4544, 0.6667], ["C", "2a", 0.1974, 0.5506, 0.0629], ["C", "2a", 0.1876, 0.5788, 0.2188], ["C", "2a", 0.227, 0.8404, 0.5205], ["C", "2a", 0.2711, 0.2847, 0.6651], ["C", "2a", 0.2913, 0.4517, 0.9068], ["C", "2a", 0.3169, 0.4461, 0.255], ["C", "2a", 0.3576, 0.4354, 0.3448], ["C", "2a", 0.4081, 0.4622, 0.0536], ["C", "2a", 0.4178, 0.9234, 0.8742], ["C", "2a", 0.4502, 0.4129, 0.9755], ["C", "2a", 0.4744, 0.7687, 0.5429], ["H", "2a", 0.0403, 0.0779, 0.1356], ["H", "2a", 0.0174, 0.7104, 0.1275], ["H", "2a", 0.0564, 0.132, 0.2988], ["H", "2a", 0.1222, 0.1629, 0.999], ["H", "2a", 0.0982, 0.7755, 0.5541], ["H", "2a", 0.1888, 0.0281, 0.6976], ["H", "2a", 0.1728, 0.8209, 0.4555], ["H", "2a", 0.2209, 0.9761, 0.5339], ["H", "2a", 0.3114, 0.5515, 0.6432], ["H", "2a", 0.2938, 0.912, 0.2383], ["H", "2a", 0.2638, 0.8552, 0.8918], ["H", "2a", 0.3293, 0.415, 0.8463], ["H", "2a", 0.4305, 0.2486, 0.6387], ["H", "2a", 0.3551, 0.0383, 0.8411], ["H", "2a", 0.3859, 0.8451, 0.0309], ["H", "2a", 0.393, 0.3315, 0.4896], ["H", "2a", 0.4786, 0.6329, 0.5311], ["O", "2a", 0.3125, 0.5453, 0.3925], ["O", "2a", 0.453, 0.2849, 0.37], ["N", "2a", 0.1402, 0.6163, 0.137], ["S", "2a", 0.4566, 0.2891, 0.2008]], "relaxed_in": "r²SCAN+rVV10", "starting_structure": "a measured one from the Crystallography Open Database"}, "ground_state": {"method": "r²SCAN+rVV10", "program": "our DFT code", "energy_above_hull_meV_per_atom": 186, "magnetic_order": "none"}, "notes_on_the_results": {"notes": ["The remaining notes are on the crystal's structure and ground state.", "Its volume ends 7% smaller than in the measured structure from which it began. The calculation leaves out thermal and zero-point expansion."]}, "run_times": {"this_property": ["Our DFT code, r²SCAN+rVV10 single point with Bader charges (78 atoms, 56 k-points): 63 s on 16 vCPUs (Intel Xeon)."]}}